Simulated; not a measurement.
{"formula": "Mn2Pt3Ga", "space_group": "C2/m", "property": "orbital make-up of the electronic states", "method": {"name": "r²SCAN, with Löwdin's projections of the states", "program": "our DFT code", "known_error": "In our tests on 61 crystals, our DFT code and VASP agreed within 0.05 eV on a centre and 1 point on a share nine times in ten, but another choice of orbitals often changes a share by 10 to 60% of itself, and typically moves a centre by 0.1 eV, or by 0.3 for an early metal's d and 0.7 for a metal's p."}, "notes": ["Our DFT code projects the states on free atoms' orbitals, made orthogonal by Löwdin's method, and our own script averages over energy, so counts and shares are approximate.", "A shell's centre is the mean energy of the middle 80% of its filled states, over all its element's atoms, and its marks are the means around their 10% and 90% points. Its count includes its share of the bonds, so a formally empty shell has one too.", "Energies are from the Fermi level, and states are counted down to −12 eV, or −17 for Ga 4s and Ga 4p. A shell may have gaps between its marks, so its centre is a mean and needn't be a level. Weight in a distant band can pull a mark far out, and the centre too.", "Densities of states are of both spins, and are converged to about 5%, except beside narrow peaks and in dips. Those at the Fermi level are averaged over about 0.1 eV, so beside a steep edge they take in its tail.", "The rest of the states lies in shells that aren't named, such as most elements' outer s, or in no orbital, as between the atoms. Most metals' empty p shells aren't projected on, so their neighbours' counts and shares take in part of that weight.", "These states are calculated without spin–orbit coupling, which would split Pt 5d.", "The remaining notes are on the crystal's structure and ground state.", "r²SCAN can give a metal moments that are too large, or that the real one lacks, and can choose the wrong order.", "r²SCAN's large moments on Mn made several metals' volumes over 5% too large in our tests."], "caution": "The crystal's structure or ground state is in some doubt; see the notes after the results.", "structure": {"cell": {"a": 8.305, "b": 4.017, "c": 10.829, "beta": 77.35}, "sites": [["Mn", "2a", 0, 0, 0], ["Mn", "2c", 0, 0, 0.5], ["Mn", "4i", 0.3394, 0, 0.1622], ["Pt", "4i", 0.0043, 0, 0.2523], ["Pt", "4i", 0.3309, 0, 0.9142], ["Pt", "4i", 0.3322, 0, 0.4156], ["Ga", "4i", 0.3301, 0, 0.6673]], "relaxed_in": "r²SCAN", "starting_structure": "a calculated one from the Alexandria database"}, "values": {"filled_shells": {"Mn 3d": {"electrons_per_atom": 5.5, "centre_eV": -3.22, "lower_mark_eV": -5.4, "upper_mark_eV": -1.3}, "Pt 5d": {"electrons_per_atom": 9.1, "centre_eV": -3.87, "lower_mark_eV": -5.9, "upper_mark_eV": -1.7}, "Ga 4s": {"electrons_per_atom": 1.3, "centre_eV": -7.64, "lower_mark_eV": -9.9, "upper_mark_eV": -1.9}, "Ga 4p": {"electrons_per_atom": 2.5, "centre_eV": -4.57, "lower_mark_eV": -7.5, "upper_mark_eV": -0.9}}, "states_at_the_fermi_level_per_eV_per_atom": 0.24, "mean_states_per_eV_per_atom_in_ranges_from_the_fermi_level": {"−1.5 to 0 eV": 0.49, "−0.3 to 0 eV": 0.25, "0 to 0.3 eV": 0.26, "0 to 1.5 eV": 0.45}, "shares_at_the_fermi_level_percent": {"Mn 3d": 30, "Pt 5d": 26, "Ga 4p": 17, "Ga 4s": 3, "the rest": 24}, "states_at_the_fermi_level_per_eV_per_atom_of_its_element": {"Mn 3d": 0.22, "Pt 5d": 0.13, "Ga 4s": 0.043, "Ga 4p": 0.25}}, "ground_state": {"method": "r²SCAN", "program": "our DFT code", "energy_above_hull_meV_per_atom": 23, "magnetic_order": "ferrimagnetic"}, "notes_on_the_results": {"notes": ["Within 1.5 eV of the Fermi level the density of states, per eV and atom and averaged over about 0.1 eV, is highest (1.08) at −1.45 eV. Within 1.5 eV of the Fermi level it is lowest (0.24) at the Fermi level.", "The remaining notes are on the crystal's structure and ground state.", "The crystal's relaxation moved far from the starting structure.", "Against the structure on which the magnetic orders were first compared, the lowest one's relaxation strains the crystal by up to 12.1% and shifts atoms by up to 0.07 Å."]}, "run_times": {"this_property": ["Our DFT code, r²SCAN single point with density of states (24 atoms, 180 k-points, 896-point k-mesh for the density of states, spin-polarised): 12 min on 16 vCPUs (Intel Xeon)."]}}